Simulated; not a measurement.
{"formula": "La3Ga5SiO14", "space_group": "P3", "property": "band gap under pressure", "method": {"name": "r²SCAN, from cells of slightly less and more volume with the shape and atoms relaxed, at 0 K", "program": "dft", "known_error": "In our tests of r²SCAN on nine mostly stiff crystals without moments, the gap's dE/d ln V was on average 1.0 eV from the measured one and its dE/dP 7 meV per GPa, though a soft crystal's error per GPa can be many times that."}, "notes": ["The remaining notes are on the crystal's structure and ground state.", "The gap in r²SCAN is typically 20 to 30% too narrow, by our tests."], "caution": "Some of these results are doubtful; see the notes after them.", "structure": {"cell": {"a": 8.182, "c": 5.086}, "sites": [["La", "3d", 0.329, 0.0819, 0], ["Ga", "1a", 0, 0, 0.4862], ["Ga", "1b", "1/3", "2/3", 1.0194], ["Ga", "3d", 0.098, 0.6648, 0.5038], ["Si", "1c", "2/3", "1/3", 0.5542], ["O", "1a", 0, 0, 0.8424], ["O", "1c", "2/3", "1/3", 0.2372], ["O", "3d", -0.0067, 0.7928, 0.3346], ["O", "3d", 0.121, 0.5078, 0.2707], ["O", "3d", 0.2122, 0.4378, 0.7992], ["O", "3d", 0.5137, 0.3811, 0.6917]], "relaxed_in": "r²SCAN", "starting_structure": "a calculated one from the Materials Project"}, "values": {"gap_slope_with_pressure_meV_per_GPa": 47.3, "gap_slope_with_log_volume_eV": -4.69, "least_direct_gap_slope_with_log_volume_eV": -4.54, "hydrostatic_bulk_modulus_GPa": 99.0}, "ground_state": {"method": "r²SCAN", "program": "dft", "energy_above_hull_meV_per_atom": 1, "band_gap_eV": 4.48, "magnetic_order": "none"}, "notes_on_the_results": {"notes": ["With 2% less and more volume (steps of 0.02 in ln V), and the shape and atoms relaxed, the pressure changes by +1.85 and −2.11 GPa, which is a bulk modulus of 99.0 GPa. Each 1% of volume changes a by 0.40% and c by 0.21%.", "The r²SCAN gap changes by +84 meV when squeezed and by −103 meV when stretched, so dE/d ln V is −4.69 eV and dE/dP is 47.3 meV per GPa.", "The least direct gap changes by +82 meV when squeezed and by −99 meV when stretched, so its dE/d ln V is −4.54 eV and its dE/dP is 45.8 meV per GPa.", "Its elastic constants give a hydrostatic bulk modulus of 93.9 GPa instead, so the modulus and any slopes are rough."]}, "run_times": {"this_property": ["r²SCAN relaxation in a fixed cell, 5 runs (23 atoms, 162 k-points): from 52 s (5 steps) to 80 s (6 steps) on 16 vCPUs (AMD EPYC), summing to 5.6 min.", "r²SCAN single point with band energies, 3 runs (23 atoms, 36 k-points): from 22 s (bands at 17 k-points) to 28 s (bands at 18 k-points) on 4 vCPUs (AMD EPYC), summing to 74 s.", "Together these used 95 vCPU-minutes."]}}